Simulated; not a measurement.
{"material": "amorphous Zr₃₆Ir₂₆Cu₂₁Ta₁₇", "nominal_atomic_percent": {"Cu": 21.0, "Ir": 26.0, "Ta": 17.0, "Zr": 36.0}, "how_its_cells_were_made": "The learned potential PET-MAD-S 1.6 cooled 6 melts of about 100 atoms (starting temperature 2500 to 2800 K) at 20 to 22 K/ps, with its pressure corrected to DFT's, to 45% of their starting temperature, and then to 300 K in a few ps. VASP, in r²SCAN at one k-point, without spin, then relaxed each glass's atoms and volume at 0 K. So fast a quench leaves more disorder than a real glass has, and the composition may really crystallise or unmix.", "cell": "Number 5 of 6. One cell's values scatter about the glass's.", "atoms_in_the_cell": {"Cu": 21, "Ir": 26, "Ta": 17, "Zr": 36}, "structure": {"method": "A learned potential's quench, relaxed in r²SCAN by VASP.", "cubic_cell_side_angstrom": 12.09, "positions_angstrom": {"Cu": [[11.56, 7.28, 9.96], [10.22, 9.63, 6.59], [10.89, 4.66, 9.03], [4.46, 11.39, 1.06], [7.68, 1.39, 11.23], [3.37, 5.13, 7.68], [9.34, 0.28, 9.77], [9.46, 5.04, 3.73], [5.62, 6.75, 8.33], [9.24, 10.92, 11.78], [8.96, 4.19, 1.37], [11.89, 2.31, 7.07], [9.0, 2.67, 3.35], [3.19, 1.49, 1.21], [4.03, 10.81, 10.69], [10.88, 3.6, 12.09], [7.14, 2.34, 1.47], [2.75, 10.37, 8.53], [2.47, 2.51, 3.5], [9.09, 3.29, 10.31], [1.39, 3.82, 5.65]], "Ir": [[11.13, 8.28, 2.69], [6.05, 6.43, 0.02], [11.81, 5.74, 4.65], [7.66, 7.71, 9.6], [11.07, 0.5, 2.98], [7.88, 0.41, 3.23], [2.2, 7.06, 9.77], [5.8, 4.27, 7.63], [5.48, 9.43, 8.44], [2.07, 0.95, 7.43], [3.72, 0.33, 5.09], [4.18, 2.56, 8.91], [4.37, 4.4, 3.78], [11.62, 11.69, 10.83], [1.47, 9.15, 3.05], [5.89, 9.08, 1.68], [2.61, 6.25, 5.41], [1.22, 4.0, 1.36], [3.16, 6.33, 0.28], [6.38, 0.52, 5.66], [9.38, 2.16, 7.79], [7.98, 5.92, 5.83], [0.76, 7.62, 0.5], [2.01, 11.32, 0.26], [0.42, 8.81, 7.95], [2.44, 2.98, 11.1]], "Ta": [[11.54, 10.56, 4.33], [10.36, 8.49, 0.13], [6.97, 11.75, 1.02], [0.85, 0.99, 5.14], [6.8, 8.2, 4.09], [9.58, 7.56, 4.59], [8.19, 10.36, 5.16], [1.7, 3.28, 8.58], [3.7, 8.4, 4.22], [7.6, 8.85, 11.93], [4.93, 6.69, 2.41], [5.7, 10.9, 3.51], [5.39, 9.95, 5.98], [11.8, 10.6, 1.2], [7.67, 8.3, 7.03], [8.26, 7.04, 1.79], [10.26, 7.17, 7.6]], "Zr": [[4.09, 4.0, 1.21], [5.32, 6.07, 5.63], [9.62, 1.26, 0.86], [6.96, 4.11, 11.68], [10.28, 4.31, 6.25], [1.86, 6.13, 2.8], [8.95, 10.05, 2.46], [9.73, 9.45, 9.45], [9.85, 0.95, 5.43], [8.07, 5.17, 8.44], [11.38, 2.08, 9.88], [4.21, 5.0, 10.2], [2.08, 0.54, 10.06], [11.07, 5.79, 1.68], [4.72, 0.11, 7.97], [7.92, 11.54, 7.55], [6.7, 11.09, 10.22], [3.25, 7.93, 7.46], [2.14, 10.52, 5.89], [0.54, 1.52, 0.85], [6.96, 4.69, 3.13], [2.34, 11.65, 2.94], [11.81, 11.54, 7.91], [0.83, 5.14, 11.02], [0.74, 5.86, 7.59], [5.26, 1.74, 3.24], [9.34, 6.08, 11.07], [11.77, 3.29, 3.49], [1.0, 9.45, 10.51], [3.19, 8.95, 1.08], [6.93, 2.15, 8.78], [0.55, 8.05, 5.43], [4.96, 1.55, 11.35], [7.39, 3.04, 5.83], [4.03, 2.81, 6.1], [4.63, 8.14, 10.57]]}}, "density": {"method": "The volume that VASP's r²SCAN gave after the learned potential's quench.", "known_error": "Against 31 measured amorphous metals it was 3% high on average, and its root-mean-square error in a change was 9%.", "g_per_cm3": 11.9}, "resistivity": {"method": "Calculated by the Kubo–Greenwood formula, in r²SCAN without spin, by our plane-wave PAW DFT code, at 500 eV on a shifted 3×3×3 mesh. The formula's delta function is broadened to a half-width of 0.1 eV at 1/e of its height. The conductivity is averaged over the axes. The structure is VASP's relaxed one, with no thermal motion, so the temperature enters only by the Fermi function. Spin–orbit coupling, localisation beyond the cell, and a real sample's impurities, voids and surfaces are left out.", "known_error": "It narrowly missed our bar on 93 measured amorphous metals with under 40% of Mn, Fe and Co. It was about 10% low on average, and the root-mean-square error of the logarithm was 26% (32% among films), against 53% for one constant. By a split made afterwards, the 71 that are based on transition metals give 21% against 28%, with 83% of clearly different pairs in the right order, where our bar is 85%. All ten that measure over 300 µΩ cm came out at 0.4 to 0.7 of that. Only one of the 93 held nitrogen, and none was a boride or phosphide of an early transition metal.", "cautions": ["Some of these results are doubtful; see the notes after them."], "at_300_k_microohm_cm": 177.0, "at_other_broadenings_microohm_cm": {"0.05 eV": 193.0, "0.2 eV": 172.0, "0.4 eV": 165.0}, "notes_on_the_results": {"cautions": ["In this cell, the program found no broadening at which the conductivity is level at 300 K.", "Among the checked alloys that were calculated at 100 to 200 µΩ cm, one constant did as well as this method (22%), so a small difference from another such alloy may not be real."]}}, "density_of_states": {"method": "Our sums over the same levels, in r²SCAN without spin, by our plane-wave PAW DFT code, each broadened by exp(−x²/s²) with s = 0.15 eV, and counting both spins.", "known_error": "It wasn't checked against measurements. A measured Sommerfeld coefficient is larger than the bare one, by the electrons' coupling to vibrations and spins.", "at_the_fermi_level_per_ev_and_atom": 0.69}, "run_times": ["r²SCAN ground state and Kubo–Greenwood sums in our DFT code (100 atoms): 433 s on 16 vCPUs (AMD EPYC)."]}